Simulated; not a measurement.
{"formula": "Ni3V2O8", "space_group": "Cmce", "property": "relaxed structure and ground state", "method": {"name": "PBEsol", "program": "dft", "in_general": "The crystal is relaxed with density functional theory in a plane-wave PAW code, using PBEsol, a GGA functional, with spin. DFT starts from a learned potential's guess (PET-MAD or PET-OMat) where that lies near the starting structure, and from the starting structure too where the guess goes far. A few collinear magnetic orders are tried wherever a moment survives, and the relaxation keeps the starting symmetry unless such an order lowers it. All this is at 0 K, for perfectly ordered crystals, without zero-point energy, spin–orbit coupling, a Hubbard U or long-range dispersion forces."}, "values": {"volume_Å3_per_atom": 10.27, "density_g_per_cm3": 5.05, "formation_energy_eV_per_atom": -1.627, "band_gap_eV": 0.79, "least_direct_gap_eV": 0.84, "magnetic_order": "antiferromagnetic", "net_spin_moment_μB_per_formula_unit": 0.0, "largest_atomic_spin_moment_μB": 1.42}, "structure": {"cell": {"a": 5.81, "b": 11.316, "c": 8.123}, "sites": [["Ni", "4a", 0, 0, 0], ["Ni", "8e", 0.25, 0.1292, 0.25], ["V", "8f", 0, 0.1253, 0.6175], ["O", "8f", 0, -0.0001, 0.2455], ["O", "8f", 0, 0.246, 0.232], ["O", "16g", 0.2399, 0.1179, 0.4952]], "relaxed_in": "PBEsol", "starting_structure": "a measured one from the Crystallography Open Database", "before_relaxation": {"space_group": "Cmce", "cell": {"a": 5.933, "b": 11.385, "c": 8.239}, "sites": [["Ni", "4a", 0, 0, 0], ["Ni", "8e", 0.25, 0.131, 0.25], ["V", "8f", 0, 0.124, 0.62], ["O", "8f", 0, 0.001, 0.241], ["O", "8f", 0, 0.249, 0.233], ["O", "16g", 0.237, 0.121, 0.495]]}}, "measured": ["Measured at an unlisted temperature: a = 5.933 Å, b = 11.385 Å and c = 8.239 Å (Isasi, Journal of Alloys and Compounds 322, 89, 2001; COD 1526438). The relaxed volume is 4.0% smaller. In the measured cell, the relaxed fractional coordinates put every atom within 0.04 Å of its measured place."], "notes_on_the_results": {"notes": ["Relaxed Ni₃V₂O₈: space group Cmce, 26 atoms in the primitive cell, 10.27 Å³ per atom, 5.05 g/cm³", "Neighbours: Ni1 has 6 O (2 at 1.99 and 4 at 2.02 Å) [NiO₆ octahedron, angles 83 to 97°]. Ni2 has 6 O (2 at 1.97, 2 at 2.00 and 2 at 2.06 Å) [NiO₆ octahedron, angles 87 to 96°]. V has 4 O (2 at 1.71, 1 at 1.73 and 1 at 1.80 Å) [VO₄ tetrahedron]. O1 has 1 V at 1.80 Å and 3 Ni (1 at 1.99 and 2 at 2.06 Å). O2 has 1 V at 1.73 Å and 2 Ni at 1.97 Å. O3 has 1 V at 1.71 Å and 2 Ni at 2.00 and 2.02 Å. The shortest Ni–Ni distance is 2.89 Å, Ni–V 3.31 Å and V–V 3.42 Å.", "Formation energy: −1.627 eV per atom, from ferromagnetic fcc Ni (space group Fm-3m), bcc V (space group Im-3m) and O₂ molecules.", "Magnetism: undecided, since the lowest states are too close to rank with confidence. One has a net moment of 2.0 μB per formula unit, and the results here are for another, which is antiferromagnetic, with no net moment. Spins are opposed in half of the Ni1–Ni2 pairs at 2.89 Å and in all of the Ni2–Ni2 pairs at 2.90 Å. The moments within atomic spheres, whose radii are about 0.4 of each atom's shortest bond and so grow with it, are Ni1 ±1.42; Ni2 ±1.41; V ±0.04; O1 ±0.04; O3 ±0.08 and 0.00 μB.", "This is the lowest state found from 19 collinear starts. On the structure relaxed from parallel spins, rougher runs with fewer k-points give the states these energies in meV per Ni, by the share of pairs that are opposed: half of Ni1–Ni2 at 2.90 Å, all of Ni2–Ni2 at 2.90 Å, none of Ni1–Ni1 at 5.00 Å and all of Ni2–Ni2 at 5.03 Å, −10.8; this order (half of Ni1–Ni2 at 2.90 Å, all of Ni2–Ni2 at 2.90 Å, all of Ni1–Ni1 at 5.00 Å and all of Ni2–Ni2 at 5.03 Å), −10.8; half of Ni1–Ni2 at 2.90 Å, all of Ni2–Ni2 at 2.90 Å, none of Ni1–Ni1 at 5.00 Å and none of Ni2–Ni2 at 5.03 Å, −8.6; all of Ni1–Ni2 at 2.90 Å, none of Ni2–Ni2 at 2.90 Å, none of Ni1–Ni1 at 5.00 Å and none of Ni2–Ni2 at 5.03 Å, −5.3; parallel, 0. With each relaxed and with the full k-points, this state lies 12.1 meV per Ni below parallel spins. The order that is lowest in the list ends 0.1 meV per Ni above this one. The list leaves out further states, from −8.5 up.", "Band gap (PBEsol): 0.79 eV, indirect, from the zone-boundary point k = (0, 1, 0) to the zone-boundary point k = (0, 0, 0.5). The least direct gap is 0.84 eV, at a point near k = (0, 0.43, 0.44). Here k is in the reciprocal axes of the conventional cell."]}, "run_times": {"this_calculation": ["The learned potential PET-OMat, first guess at the structure, which DFT may not use (26 atoms): 10 s on 4 vCPUs (AMD EPYC).", "PBEsol single point, 7 runs (26 atoms): from 10 s (75 k-points, light settings) to 29 s (75 k-points, spin-polarised, light settings) on 4 vCPUs (AMD EPYC), summing to 2.2 min.", "PBEsol single point, 18 runs (spin-polarised): from 7 s (26 atoms, 75 k-points, light settings) to 31 s (52 atoms, 36 k-points, light settings) on 16 vCPUs, summing to 5.2 min.", "PBEsol relaxation, 3 runs (26 atoms, 72 k-points, spin-polarised): from 30 s (5 steps) to 41 s (7 steps) on 16 vCPUs (Intel Xeon), summing to 1.7 min.", "PBEsol single point with band energies, 3 runs (26 atoms, 144 k-points, spin-polarised): from 20 s (bands at 30 k-points) to 2.5 min (bands at 276 k-points) on 16 vCPUs, summing to 3.6 min.", "Together these used 3.0 vCPU-hours."]}}